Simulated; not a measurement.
{"formula": "C10H12S4", "space_group": "P-1", "property": "electric field gradients and quadrupole couplings", "method": {"name": "r²SCAN+rVV10", "program": "dft", "known_error": "In our tests on 74 crystals, 83 quadrupole couplings of various elements lay typically 10% from the measured ones, and within 25% four times in five, though small ones can be far off."}, "notes": ["The gradients are for atoms at rest. Vzz is the tensor's principal value of largest size. A coupling is the size of eQVzz/h, for the isotope's tabulated quadrupole moment Q (Stone, IAEA, INDC(NDS)-0833, 2021). A site's number counts its element's sites in the structure's order.", "Our tests had no ²H. Where water or a CH₃, NH₃ or NH₄ group turns, a measured coupling is an average, and can be far smaller."], "caution": "Some of these results are doubtful; see the notes after them.", "values": {"sites": {"C1": {"Vzz_1e21_V_per_m2": -1.88, "asymmetry": 0.78}, "C2": {"Vzz_1e21_V_per_m2": -1.87, "asymmetry": 0.86}, "C3": {"Vzz_1e21_V_per_m2": 1.14, "asymmetry": 0.11}, "C4": {"Vzz_1e21_V_per_m2": 1.16, "asymmetry": 0.16}, "C5": {"Vzz_1e21_V_per_m2": 2.52, "asymmetry": 0.38}, "H1": {"Vzz_1e21_V_per_m2": 2.75, "asymmetry": 0.03, "isotope": "2H", "quadrupole_coupling_size_MHz": 0.19, "highest_NQR_line_MHz": 0.144}, "H2": {"Vzz_1e21_V_per_m2": 2.74, "asymmetry": 0.04, "isotope": "2H", "quadrupole_coupling_size_MHz": 0.189, "highest_NQR_line_MHz": 0.144}, "H3": {"Vzz_1e21_V_per_m2": 2.69, "asymmetry": 0.04, "isotope": "2H", "quadrupole_coupling_size_MHz": 0.186, "highest_NQR_line_MHz": 0.141}, "H4": {"Vzz_1e21_V_per_m2": 2.85, "asymmetry": 0.05, "isotope": "2H", "quadrupole_coupling_size_MHz": 0.197, "highest_NQR_line_MHz": 0.15}, "H5": {"Vzz_1e21_V_per_m2": 2.74, "asymmetry": 0.03, "isotope": "2H", "quadrupole_coupling_size_MHz": 0.189, "highest_NQR_line_MHz": 0.143}, "H6": {"Vzz_1e21_V_per_m2": 2.87, "asymmetry": 0.05, "isotope": "2H", "quadrupole_coupling_size_MHz": 0.198, "highest_NQR_line_MHz": 0.151}, "S1": {"Vzz_1e21_V_per_m2": -21.3, "asymmetry": 0.9, "Vzz_axis": "at 89° to its shortest bond (to C)", "isotope": "33S", "quadrupole_coupling_size_MHz": 35.8, "highest_NQR_line_MHz": 20.2}, "S2": {"Vzz_1e21_V_per_m2": -21.4, "asymmetry": 0.9, "Vzz_axis": "at 89° to its shortest bond (to C)", "isotope": "33S", "quadrupole_coupling_size_MHz": 35.9, "highest_NQR_line_MHz": 20.3}}}, "structure": {"cell": {"a": 5.945, "b": 6.604, "c": 7.619, "alpha": 106.43, "beta": 102.83, "gamma": 97.73}, "sites": [["C", "2i", 0.0064, 0.0695, 0.2575], ["C", "2i", 0.0444, 0.1428, 0.7671], ["C", "2i", 0.1569, 0.7988, 0.8098], ["C", "2i", 0.2726, 0.2984, 0.8735], ["C", "2i", 0.3935, 0.9908, 0.4401], ["H", "2i", 0.1126, 0.749, 0.9255], ["H", "2i", 0.1489, 0.6537, 0.6935], ["H", "2i", 0.2541, 0.4189, 0.9992], ["H", "2i", 0.3385, 0.8901, 0.8604], ["H", "2i", 0.3345, 0.3847, 0.7844], ["H", "2i", 0.4085, 0.2158, 0.9213], ["S", "2i", 0.1862, 0.7462, 0.3299], ["S", "2i", 0.2972, 0.2095, 0.3818]], "relaxed_in": "r²SCAN+rVV10", "starting_structure": "a measured one from the Crystallography Open Database"}, "ground_state": {"method": "r²SCAN+rVV10", "program": "dft", "energy_above_hull_meV_per_atom": 149, "magnetic_order": "none"}, "notes_on_the_results": {"notes": ["By Löwdin's projections, S1's p orbital along the axis of Vzz holds 1.77 electrons, and the two across it 1.15 each on average; S2's p orbital along the axis of Vzz holds 1.77 electrons, and the two across it 1.14 each on average. These counts move charge from anions to cations, so they compare only between sites with like neighbours, and to about 0.03 electron. In our tests such counts followed large changes of a gradient, but not always those of about 10%.", "Where the asymmetry is near 1, Vzz's sign and axis say little.", "The remaining notes are on the crystal's structure and ground state.", "Its volume ends 5% smaller than in the measured structure from which it began. The calculation leaves out thermal and zero-point expansion.", "In our tests on crystals of molecules, so narrow a gap in r²SCAN+rVV10 was typically 25 to 40% narrower than HSE06's, which may itself be too narrow."]}, "run_times": {"this_property": ["r²SCAN+rVV10 single point with electric field gradients (26 atoms, 175 k-points): 10 s on 16 vCPUs (AMD EPYC).", "r²SCAN+rVV10 single point (26 atoms, 175 k-points): 14 s on 16 vCPUs (AMD EPYC).", "Together these used 6.4 vCPU-minutes."]}}